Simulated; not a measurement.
{"formula": "BaAu2Zn9", "space_group": "I4_1/amd", "property": "optical response and colour of a metal", "method": {"name": "r²SCAN", "program": "dft", "known_error": "In our tests on 21 metals, its reflectance near 633 nm missed the measured one by 4 percentage points in the median, but by 19 to 28 in copper, TiN and AuAl₂, and in an earlier test by 38 in VN."}, "notes": ["The spectrum is that of independent particles, without local fields or spin–orbit coupling. The free electrons' damping isn't calculated, but taken as 0.1 eV. The transitions between bands are smeared by 0.1 eV, and their lifetimes, which would smooth peaks and dips, are left out.", "A reflectance is a flat surface's at normal incidence, and the colour is that of its mirror reflection in daylight. They and ε are means over polarisations. The film is free-standing and has that mean ε, and the sunlight is AM1.5G. The sphere is far smaller than the wavelength, and a value for a range is a mean over photon energy.", "The lowest plasmon is taken as the first energy at which ε₁ rises through zero with an ε₂ under 2, or under 5 if that zero is sharp. The strongest peak of energy loss can lie far higher. Over 8 eV ε₁ often grazes zero, so the plasmon can be many eV wide, and another zero could have counted. Its energy hasn't been tested against measurement."], "values": {"unscreened_plasma_energy_of_free_electrons_eV": 3.64, "least_unscreened_plasma_energy_over_polarisations_eV": 2.78, "polarisation_of_plasmon_and_onset": "across c", "lowest_plasmon_eV": 10.95, "interband_onset_eV": null, "reflectance_percent": {"450 nm": 65, "550 nm": 67, "633 nm": 65, "650 nm": 65}, "permittivity_at_633_nm": {"ε1": -11, "ε2": 29}, "interband_ε2": {"0.5 eV": 99, "0.75 eV": 62, "1 eV": 41, "1.25 eV": 41, "1.5 eV": 41, "2 eV": 28, "3 eV": 14, "5 eV": 4.1}, "plasmonic_quality_−ε1/ε2_at_633_nm": 0.37, "colour_CIELAB": {"L*": 85, "a*": -2, "b*": 1, "C*": 2}, "sunlight_absorbed_by_an_opaque_piece_percent": 32, "daylight_through_a_10_nm_film_percent": 16, "width_of_hyperbolic_range_eV": 0.0, "absorption_of_a_small_sphere_in_water_um2_per_um3": {"400 to 700 nm": 12, "700 to 1350 nm": 3.7}, "mean_interband_ε2_from_800_to_2500_nm": 52}, "structure": {"origin_choice": 2, "cell": {"a": 10.881, "c": 6.98}, "sites": [["Ba", "4a", 0, 0.75, 0.125], ["Au", "8d", 0, 0, 0.5], ["Zn", "4b", 0, 0.25, 0.375], ["Zn", "32i", 0.1247, 0.0404, 0.1824]], "relaxed_in": "r²SCAN", "starting_structure": "a calculated one from the Alexandria database"}, "ground_state": {"method": "r²SCAN", "program": "dft", "energy_above_hull_meV_per_atom": 23, "magnetic_order": "none"}, "notes_on_the_results": {"notes": ["The free electrons' plasma energy is 3.64 eV (4.0 across c and 2.8 along c). The plasmon is given for light polarised across c, where the crystal conducts best. With the transitions between bands, the lowest plasmon lies at 10.95 eV, where that polarisation's ε₁ rises through zero and ε₂, with the free electrons' part, is 1.3.", "For light polarised across c, the ε₂ of the transitions between bands is already over 1 at 0.3 eV, the lowest energy that is looked at, so no onset is given. A clear window, in which it stays under 1 just above the plasmon, is looked for only where the plasmon lies under 5 eV.", "At 633 nm, by axis, ε is −4.5 + 25i across c and −24 + 38i along c. Depending on the polarisation, it reflects 61% across c and 75% along c, a contrast of 15 points by the unrounded values.", "The absorption of a small sphere of it in water has no strong, clear peak between 0.5 and 5 eV, but rises to 129 μm² per μm³ by 5 eV. The sphere's plasmon needs ε₁ near −3.5 and a small ε₂.", "From 0.56 eV to 1.53 eV, ε₁ is negative for one polarisation and positive for another. But to count as hyperbolic it has to be larger in size than ε₂ in both, and no such range is 0.05 eV wide. Within that stretch it comes nearest at 1.08 eV, where ε is −15 + 35i across c and 15 + 53i along c."]}, "run_times": {"this_property": ["r²SCAN single point with independent-particle optics (24 atoms, 160 k-points, 80-point k-mesh for the optics, 290 bands, k·p interpolation between the k-points): 74 s on 16 vCPUs (Intel Xeon)."]}}